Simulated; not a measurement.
{"formula": "SrAl4Sb2O12", "space_group": "I4/m", "property": "shifts of the vibrations at Γ with pressure", "method": {"name": "harmonic modes at Γ, from force constants by perturbation theory in r²SCAN, in cells with 2% less and more volume, with the shape and atoms relaxed", "program": "The DFT code, with our own scripts for the modes and their slopes", "known_error": "In our tests on 14 insulators without moments, half of 62 measured slopes, all under 10 cm⁻¹ per GPa, were met within 0.4, and nine in ten within 1.1."}, "notes": ["A Grüneisen parameter is −d ln ν/d ln V, and a slope is that times the frequency over the bulk modulus, both at zero pressure and 0 K.", "In our tests, two codes' Grüneisen parameters differed by up to 0.15 for lines above 170 cm⁻¹, and mostly by up to 0.4 for those from 90 to 150, and none under 90 was compared. For a line near 90 cm⁻¹ that pressure softens fast, they were −5.9 and −4.4.", "Polar modes are taken at their transverse frequencies.", "The values leave out spin–orbit coupling.", "The remaining notes are on the crystal's structure and ground state.", "The gap in r²SCAN is typically 20 to 30% too narrow, by our tests."], "values": {"highest_mode_slope_cm-1_per_GPa": 6.5, "highest_mode_gruneisen_parameter": 1.2, "least_gruneisen_parameter_of_modes_from_50_cm-1": -0.7, "modes": [{"frequency_cm-1": 63, "symmetry": "Au", "allowed_in": "infrared", "gruneisen_parameter": 3.9, "slope_cm-1_per_GPa": 1.6, "kinetic_energy_and_motion": "Sr 86%"}, {"frequency_cm-1": 81, "symmetry": "Eg", "allowed_in": "Raman", "gruneisen_parameter": 4.3, "slope_cm-1_per_GPa": 2.2, "kinetic_energy_and_motion": "Sr 99%"}, {"frequency_cm-1": 90, "symmetry": "Eu", "allowed_in": "infrared", "gruneisen_parameter": 4.3, "slope_cm-1_per_GPa": 2.5, "kinetic_energy_and_motion": "Sr 84%"}, {"frequency_cm-1": 102, "symmetry": "Ag", "allowed_in": "Raman", "gruneisen_parameter": 1.7, "slope_cm-1_per_GPa": 1.1, "kinetic_energy_and_motion": "Sr 94%"}, {"frequency_cm-1": 136, "symmetry": "Bg", "allowed_in": "Raman", "gruneisen_parameter": -0.1, "slope_cm-1_per_GPa": -0.1, "kinetic_energy_and_motion": "Sb 69%, O 29%"}, {"frequency_cm-1": 143, "symmetry": "Ag", "allowed_in": "Raman", "gruneisen_parameter": 0.2, "slope_cm-1_per_GPa": 0.2, "kinetic_energy_and_motion": "Sb 74%, O 18%"}, {"frequency_cm-1": 160, "symmetry": "Bu", "allowed_in": "neither Raman nor infrared", "gruneisen_parameter": 0.5, "slope_cm-1_per_GPa": 0.5, "kinetic_energy_and_motion": "Sb 63%, O 22%"}, {"frequency_cm-1": 169, "symmetry": "Bg", "allowed_in": "Raman", "gruneisen_parameter": -0.7, "slope_cm-1_per_GPa": -0.8, "kinetic_energy_and_motion": "O 80%"}, {"frequency_cm-1": 170, "symmetry": "Eu", "allowed_in": "infrared", "gruneisen_parameter": 0.36, "slope_cm-1_per_GPa": 0.4, "kinetic_energy_and_motion": "Sb 79%"}, {"frequency_cm-1": 180, "symmetry": "Ag", "allowed_in": "Raman", "gruneisen_parameter": 0.52, "slope_cm-1_per_GPa": 0.6, "kinetic_energy_and_motion": "Sb 73%"}, {"frequency_cm-1": 191, "symmetry": "Eg", "allowed_in": "Raman", "gruneisen_parameter": 0.63, "slope_cm-1_per_GPa": 0.8, "kinetic_energy_and_motion": "Sb 68%, O 18%"}, {"frequency_cm-1": 194, "symmetry": "Bg", "allowed_in": "Raman", "gruneisen_parameter": 0.3, "slope_cm-1_per_GPa": 0.4, "kinetic_energy_and_motion": "Sb 68%, O 24%"}, {"frequency_cm-1": 218, "symmetry": "Au", "allowed_in": "infrared", "gruneisen_parameter": -0.28, "slope_cm-1_per_GPa": -0.4, "kinetic_energy_and_motion": "O 82%, Al 17%"}, {"frequency_cm-1": 241, "symmetry": "Ag", "allowed_in": "Raman", "gruneisen_parameter": 0.21, "slope_cm-1_per_GPa": 0.3, "kinetic_energy_and_motion": "O 74%, Al 23%"}, {"frequency_cm-1": 241, "symmetry": "Bu", "allowed_in": "neither Raman nor infrared", "gruneisen_parameter": 0.22, "slope_cm-1_per_GPa": 0.3, "kinetic_energy_and_motion": "Al 51%, O 48%"}, {"frequency_cm-1": 256, "symmetry": "Bu", "allowed_in": "neither Raman nor infrared", "gruneisen_parameter": 0.81, "slope_cm-1_per_GPa": 1.3, "kinetic_energy_and_motion": "O 57%, Al 43%"}, {"frequency_cm-1": 261, "symmetry": "Eg", "allowed_in": "Raman", "gruneisen_parameter": 0.63, "slope_cm-1_per_GPa": 1.1, "kinetic_energy_and_motion": "O 58%, Al 40%"}, {"frequency_cm-1": 270, "symmetry": "Eu", "allowed_in": "infrared", "gruneisen_parameter": 0.46, "slope_cm-1_per_GPa": 0.8, "kinetic_energy_and_motion": "O 83%"}, {"frequency_cm-1": 288, "symmetry": "Au", "allowed_in": "infrared", "gruneisen_parameter": 0.65, "slope_cm-1_per_GPa": 1.2, "kinetic_energy_and_motion": "Al 62%, O 37%"}, {"frequency_cm-1": 299, "symmetry": "Eu", "allowed_in": "infrared", "gruneisen_parameter": 0.63, "slope_cm-1_per_GPa": 1.2, "kinetic_energy_and_motion": "O 65%, Al 20%"}, {"frequency_cm-1": 310, "symmetry": "Eu", "allowed_in": "infrared", "gruneisen_parameter": 0.37, "slope_cm-1_per_GPa": 0.7, "kinetic_energy_and_motion": "O 60%, Sb 27%"}, {"frequency_cm-1": 321, "symmetry": "Eg", "allowed_in": "Raman", "gruneisen_parameter": 0.57, "slope_cm-1_per_GPa": 1.2, "kinetic_energy_and_motion": "O 61%, Al 37%"}, {"frequency_cm-1": 322, "symmetry": "Ag", "allowed_in": "Raman", "gruneisen_parameter": 0.7, "slope_cm-1_per_GPa": 1.4, "kinetic_energy_and_motion": "O 63%, Al 31%"}, {"frequency_cm-1": 323, "symmetry": "Au", "allowed_in": "infrared", "gruneisen_parameter": 0.91, "slope_cm-1_per_GPa": 1.9, "kinetic_energy_and_motion": "O 79%, Al 16%"}, {"frequency_cm-1": 333, "symmetry": "Bg", "allowed_in": "Raman", "gruneisen_parameter": 0.63, "slope_cm-1_per_GPa": 1.3, "kinetic_energy_and_motion": "O 73%"}, {"frequency_cm-1": 355, "symmetry": "Bu", "allowed_in": "neither Raman nor infrared", "gruneisen_parameter": 1.25, "slope_cm-1_per_GPa": 2.8, "kinetic_energy_and_motion": "O 64%, Al 24%"}, {"frequency_cm-1": 362, "symmetry": "Eg", "allowed_in": "Raman", "gruneisen_parameter": 0.82, "slope_cm-1_per_GPa": 1.9, "kinetic_energy_and_motion": "Al 52%, O 42%"}, {"frequency_cm-1": 377, "symmetry": "Bg", "allowed_in": "Raman", "gruneisen_parameter": 1.1, "slope_cm-1_per_GPa": 2.6, "kinetic_energy_and_motion": "O 63%, Al 36%"}, {"frequency_cm-1": 380, "symmetry": "Ag", "allowed_in": "Raman", "gruneisen_parameter": 0.91, "slope_cm-1_per_GPa": 2.2, "kinetic_energy_and_motion": "O 80%, Al 17%"}, {"frequency_cm-1": 383, "symmetry": "Bu", "allowed_in": "neither Raman nor infrared", "gruneisen_parameter": 0.77, "slope_cm-1_per_GPa": 1.9, "kinetic_energy_and_motion": "O 86%; stretches Al–O"}, {"frequency_cm-1": 390, "symmetry": "Eu", "allowed_in": "infrared", "gruneisen_parameter": 0.83, "slope_cm-1_per_GPa": 2.1, "kinetic_energy_and_motion": "Al 53%, O 43%"}, {"frequency_cm-1": 391, "symmetry": "Au", "allowed_in": "infrared", "gruneisen_parameter": 0.89, "slope_cm-1_per_GPa": 2.2, "kinetic_energy_and_motion": "O 69%, Sb 23%"}, {"frequency_cm-1": 401, "symmetry": "Bu", "allowed_in": "neither Raman nor infrared", "gruneisen_parameter": 0.79, "slope_cm-1_per_GPa": 2.0, "kinetic_energy_and_motion": "O 69%, Al 30%"}, {"frequency_cm-1": 410, "symmetry": "Eu", "allowed_in": "infrared", "gruneisen_parameter": 0.88, "slope_cm-1_per_GPa": 2.3, "kinetic_energy_and_motion": "O 70%, Al 27%"}, {"frequency_cm-1": 410, "symmetry": "Au", "allowed_in": "infrared", "gruneisen_parameter": 0.88, "slope_cm-1_per_GPa": 2.3, "kinetic_energy_and_motion": "Al 45%, O 31%, Sb 24%"}, {"frequency_cm-1": 414, "symmetry": "Eg", "allowed_in": "Raman", "gruneisen_parameter": 0.93, "slope_cm-1_per_GPa": 2.5, "kinetic_energy_and_motion": "O 59%, Al 41%"}, {"frequency_cm-1": 425, "symmetry": "Bg", "allowed_in": "Raman", "gruneisen_parameter": 0.99, "slope_cm-1_per_GPa": 2.7, "kinetic_energy_and_motion": "Al 50%, O 32%, Sb 17%"}, {"frequency_cm-1": 434, "symmetry": "Eg", "allowed_in": "Raman", "gruneisen_parameter": 1.01, "slope_cm-1_per_GPa": 2.8, "kinetic_energy_and_motion": "O 76%, Al 23%; stretches Al–O"}, {"frequency_cm-1": 437, "symmetry": "Eu", "allowed_in": "infrared", "gruneisen_parameter": 1.01, "slope_cm-1_per_GPa": 2.8, "kinetic_energy_and_motion": "O 85%; stretches Al–O"}, {"frequency_cm-1": 440, "symmetry": "Ag", "allowed_in": "Raman", "gruneisen_parameter": 1.54, "slope_cm-1_per_GPa": 4.3, "kinetic_energy_and_motion": "O 69%, Al 24%; stretches Al–O"}, {"frequency_cm-1": 441, "symmetry": "Bg", "allowed_in": "Raman", "gruneisen_parameter": 0.81, "slope_cm-1_per_GPa": 2.3, "kinetic_energy_and_motion": "O 51%, Al 47%; stretches Al–O"}, {"frequency_cm-1": 443, "symmetry": "Au", "allowed_in": "infrared", "gruneisen_parameter": 1.07, "slope_cm-1_per_GPa": 3.0, "kinetic_energy_and_motion": "Al 55%, O 44%; stretches Al–O"}, {"frequency_cm-1": 458, "symmetry": "Bu", "allowed_in": "neither Raman nor infrared", "gruneisen_parameter": 1.47, "slope_cm-1_per_GPa": 4.3, "kinetic_energy_and_motion": "Al 66%, O 26%; stretches Al–O"}, {"frequency_cm-1": 468, "symmetry": "Bg", "allowed_in": "Raman", "gruneisen_parameter": 0.98, "slope_cm-1_per_GPa": 2.9, "kinetic_energy_and_motion": "O 85%; stretches Al–O"}, {"frequency_cm-1": 468, "symmetry": "Ag", "allowed_in": "Raman", "gruneisen_parameter": 0.91, "slope_cm-1_per_GPa": 2.7, "kinetic_energy_and_motion": "O 67%, Al 29%; stretches Al–O"}, {"frequency_cm-1": 471, "symmetry": "Eg", "allowed_in": "Raman", "gruneisen_parameter": 1.33, "slope_cm-1_per_GPa": 4.0, "kinetic_energy_and_motion": "O 51%, Al 42%; stretches Al–O"}, {"frequency_cm-1": 492, "symmetry": "Bg", "allowed_in": "Raman", "gruneisen_parameter": 1.01, "slope_cm-1_per_GPa": 3.2, "kinetic_energy_and_motion": "Al 47%, O 47%"}, {"frequency_cm-1": 493, "symmetry": "Bu", "allowed_in": "neither Raman nor infrared", "gruneisen_parameter": 1.09, "slope_cm-1_per_GPa": 3.4, "kinetic_energy_and_motion": "O 87%; stretches Al–O"}, {"frequency_cm-1": 497, "symmetry": "Au", "allowed_in": "infrared", "gruneisen_parameter": 1.81, "slope_cm-1_per_GPa": 5.8, "kinetic_energy_and_motion": "O 76%, Al 24%; stretches Al–O"}, {"frequency_cm-1": 501, "symmetry": "Ag", "allowed_in": "Raman", "gruneisen_parameter": 1.09, "slope_cm-1_per_GPa": 3.5, "kinetic_energy_and_motion": "Al 58%, O 40%"}, {"frequency_cm-1": 515, "symmetry": "Eu", "allowed_in": "infrared", "gruneisen_parameter": 1.66, "slope_cm-1_per_GPa": 5.5, "kinetic_energy_and_motion": "O 56%, Al 44%; stretches Al–O"}, {"frequency_cm-1": 521, "symmetry": "Ag", "allowed_in": "Raman", "gruneisen_parameter": 0.88, "slope_cm-1_per_GPa": 2.9, "kinetic_energy_and_motion": "O 52%, Al 40%"}, {"frequency_cm-1": 523, "symmetry": "Bg", "allowed_in": "Raman", "gruneisen_parameter": 1.2, "slope_cm-1_per_GPa": 4.0, "kinetic_energy_and_motion": "O 82%, Al 18%; stretches Al–O"}, {"frequency_cm-1": 532, "symmetry": "Eg", "allowed_in": "Raman", "gruneisen_parameter": 1.0, "slope_cm-1_per_GPa": 3.4, "kinetic_energy_and_motion": "O 93%; stretches Al–O"}, {"frequency_cm-1": 541, "symmetry": "Eu", "allowed_in": "infrared", "gruneisen_parameter": 0.96, "slope_cm-1_per_GPa": 3.3, "kinetic_energy_and_motion": "O 73%, Al 26%; stretches Al–O"}, {"frequency_cm-1": 542, "symmetry": "Au", "allowed_in": "infrared", "gruneisen_parameter": 1.53, "slope_cm-1_per_GPa": 5.3, "kinetic_energy_and_motion": "O 63%, Al 36%; stretches Al–O"}, {"frequency_cm-1": 555, "symmetry": "Ag", "allowed_in": "Raman", "gruneisen_parameter": 1.02, "slope_cm-1_per_GPa": 3.6, "kinetic_energy_and_motion": "O 89%; stretches Al–O"}, {"frequency_cm-1": 559, "symmetry": "Eg", "allowed_in": "Raman", "gruneisen_parameter": 1.24, "slope_cm-1_per_GPa": 4.4, "kinetic_energy_and_motion": "O 83%, Al 17%; stretches Al–O"}, {"frequency_cm-1": 576, "symmetry": "Bu", "allowed_in": "neither Raman nor infrared", "gruneisen_parameter": 1.59, "slope_cm-1_per_GPa": 5.9, "kinetic_energy_and_motion": "O 82%, Al 15%; stretches Al–O"}, {"frequency_cm-1": 582, "symmetry": "Eg", "allowed_in": "Raman", "gruneisen_parameter": 1.24, "slope_cm-1_per_GPa": 4.6, "kinetic_energy_and_motion": "O 88%; stretches Al–O and Sb–O"}, {"frequency_cm-1": 593, "symmetry": "Bu", "allowed_in": "neither Raman nor infrared", "gruneisen_parameter": 1.1, "slope_cm-1_per_GPa": 4.2, "kinetic_energy_and_motion": "O 85%; stretches Al–O and Sb–O"}, {"frequency_cm-1": 595, "symmetry": "Eu", "allowed_in": "infrared", "gruneisen_parameter": 0.94, "slope_cm-1_per_GPa": 3.6, "kinetic_energy_and_motion": "O 69%, Al 29%; stretches Al–O and Sb–O"}, {"frequency_cm-1": 595, "symmetry": "Bg", "allowed_in": "Raman", "gruneisen_parameter": 0.86, "slope_cm-1_per_GPa": 3.3, "kinetic_energy_and_motion": "O 87%; stretches Sb–O"}, {"frequency_cm-1": 595, "symmetry": "Ag", "allowed_in": "Raman", "gruneisen_parameter": 0.94, "slope_cm-1_per_GPa": 3.6, "kinetic_energy_and_motion": "O 66%, Al 30%; stretches Al–O"}, {"frequency_cm-1": 614, "symmetry": "Bg", "allowed_in": "Raman", "gruneisen_parameter": 0.65, "slope_cm-1_per_GPa": 2.5, "kinetic_energy_and_motion": "O 92%"}, {"frequency_cm-1": 622, "symmetry": "Au", "allowed_in": "infrared", "gruneisen_parameter": 1.29, "slope_cm-1_per_GPa": 5.1, "kinetic_energy_and_motion": "O 94%; stretches Al–O"}, {"frequency_cm-1": 628, "symmetry": "Ag", "allowed_in": "Raman", "gruneisen_parameter": 0.98, "slope_cm-1_per_GPa": 3.9, "kinetic_energy_and_motion": "O 98%"}, {"frequency_cm-1": 641, "symmetry": "Eu", "allowed_in": "infrared", "gruneisen_parameter": 0.99, "slope_cm-1_per_GPa": 4.0, "kinetic_energy_and_motion": "O 82%; stretches Sb–O and Al–O"}, {"frequency_cm-1": 646, "symmetry": "Ag", "allowed_in": "Raman", "gruneisen_parameter": 0.76, "slope_cm-1_per_GPa": 3.1, "kinetic_energy_and_motion": "O 81%; stretches Sb–O"}, {"frequency_cm-1": 650, "symmetry": "Eg", "allowed_in": "Raman", "gruneisen_parameter": 1.09, "slope_cm-1_per_GPa": 4.5, "kinetic_energy_and_motion": "O 82%; stretches Al–O and Sb–O"}, {"frequency_cm-1": 658, "symmetry": "Au", "allowed_in": "infrared", "gruneisen_parameter": 0.69, "slope_cm-1_per_GPa": 2.9, "kinetic_energy_and_motion": "O 92%; stretches Sb–O"}, {"frequency_cm-1": 665, "symmetry": "Eu", "allowed_in": "infrared", "gruneisen_parameter": 0.82, "slope_cm-1_per_GPa": 3.5, "kinetic_energy_and_motion": "O 81%, Al 15%; stretches Sb–O"}, {"frequency_cm-1": 694, "symmetry": "Bu", "allowed_in": "neither Raman nor infrared", "gruneisen_parameter": 1.12, "slope_cm-1_per_GPa": 5.0, "kinetic_energy_and_motion": "O 80%, Al 18%; stretches Al–O"}, {"frequency_cm-1": 711, "symmetry": "Bg", "allowed_in": "Raman", "gruneisen_parameter": 0.95, "slope_cm-1_per_GPa": 4.3, "kinetic_energy_and_motion": "O 75%, Al 22%; stretches Al–O"}, {"frequency_cm-1": 725, "symmetry": "Ag", "allowed_in": "Raman", "gruneisen_parameter": 1.29, "slope_cm-1_per_GPa": 6.0, "kinetic_energy_and_motion": "O 94%; stretches Al–O and Sb–O"}, {"frequency_cm-1": 737, "symmetry": "Bu", "allowed_in": "neither Raman nor infrared", "gruneisen_parameter": 1.21, "slope_cm-1_per_GPa": 5.7, "kinetic_energy_and_motion": "O 92%; stretches Sb–O and Al–O"}, {"frequency_cm-1": 741, "symmetry": "Bg", "allowed_in": "Raman", "gruneisen_parameter": 1.26, "slope_cm-1_per_GPa": 6.0, "kinetic_energy_and_motion": "O 93%; stretches Sb–O and Al–O"}, {"frequency_cm-1": 757, "symmetry": "Au", "allowed_in": "infrared", "gruneisen_parameter": 1.37, "slope_cm-1_per_GPa": 6.6, "kinetic_energy_and_motion": "O 96%; stretches Al–O and Sb–O"}, {"frequency_cm-1": 767, "symmetry": "Eg", "allowed_in": "Raman", "gruneisen_parameter": 1.3, "slope_cm-1_per_GPa": 6.4, "kinetic_energy_and_motion": "O 89%; stretches Al–O"}, {"frequency_cm-1": 781, "symmetry": "Eu", "allowed_in": "infrared", "gruneisen_parameter": 1.18, "slope_cm-1_per_GPa": 5.9, "kinetic_energy_and_motion": "O 90%; stretches Al–O and Sb–O"}, {"frequency_cm-1": 781, "symmetry": "Ag", "allowed_in": "Raman", "gruneisen_parameter": 1.23, "slope_cm-1_per_GPa": 6.1, "kinetic_energy_and_motion": "O 97%; stretches Sb–O and Al–O"}, {"frequency_cm-1": 803, "symmetry": "Eu", "allowed_in": "infrared", "gruneisen_parameter": 1.13, "slope_cm-1_per_GPa": 5.8, "kinetic_energy_and_motion": "O 91%; stretches Sb–O and Al–O"}, {"frequency_cm-1": 846, "symmetry": "Bg", "allowed_in": "Raman", "gruneisen_parameter": 1.2, "slope_cm-1_per_GPa": 6.5, "kinetic_energy_and_motion": "O 87%; stretches Al–O and Sb–O"}], "bulk_modulus_GPa": 156, "percent_change_of_axes_for_1_percent_of_volume": {"a": 0.39, "c": 0.22}}, "structure": {"cell": {"a": 9.792, "c": 8.779}, "sites": [["Sr", "4e", 0, 0, 0.224], ["Al", "16i", 0.1489, 0.3334, 0.1658], ["Sb", "8h", 0.1648, 0.6488, 0], ["O", "8h", 0.1489, 0.1981, 0], ["O", "8h", 0.1584, 0.4513, 0], ["O", "16i", 0.0395, 0.6679, 0.174], ["O", "16i", 0.1543, 0.1986, 0.3304]], "relaxed_in": "r²SCAN", "starting_structure": "a guess, made by putting other elements into another crystal's structure, and relaxing or resizing it with learned potentials"}, "ground_state": {"method": "r²SCAN", "program": "dft", "energy_above_hull_meV_per_atom": 1, "magnetic_order": "none"}, "notes_on_the_results": {"notes": ["A separate calculation of its harmonic spectrum, by frozen waves, found no imaginary mode at its own wavevectors."]}, "run_times": {"this_property": ["r²SCAN relaxation in a fixed cell, 5 runs (38 atoms, 96 k-points): from 19 s (3 steps) to 33 s (5 steps) on 16 vCPUs (AMD EPYC), summing to 2.1 min.", "r²SCAN DFPT Γ-point phonons with their ground state, 3 runs (38 atoms, 3×3×3 k-mesh): 99 s to 2.0 min each on 16 vCPUs (Intel Xeon), summing to 5.6 min.", "Together these used 2.1 vCPU-hours."]}}